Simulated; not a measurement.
{"step": "BH3* → BH2* + H*", "covered_by": "I*, 7 in the cell, or 6.3 a nm²", "face": "Mo(321)", "about": "Part of a network of reactions for the thermal atomic layer deposition of Mo on itself. The slab was cut from the crystal at rev-vdW-DF2's lattice (a = 3.149 Å), and is 8.2 Å thick, with its lowest 45% of atoms held. It has narrow (110) terraces, between close-packed steps. In rev-vdW-DF2's tests of this slab with Cl, CO and an adatom, a finer k-mesh than the energies' moved an energy of adsorption by up to 0.02 eV (0.9%), a wider cell (where the site was the same) by 0.010 eV (0.5%), and more held layers by 0.007 eV (0.4%), where the percentages are of those energies' mean size.", "method": "Plane-wave PAW DFT in our DFT code. rev-vdW-DF2 made the structures and vibrations, from starts that learned potentials proposed, and r²SCAN+rVV10, optB88-vdW and RPBE are single points on those structures. optB88-vdW is close kin to rev-vdW-DF2, so their agreement shows little. RPBE has no dispersion, so it binds large fragments too weakly, to the slab and to each other. A star marks what is adsorbed. Energies are electronic, with no zero-point energy unless they say so. PET-MAD ran with D3 dispersion. The slab is Mo66, with its lowest 30 atoms held, in a cell of 1.11 nm² by 25 Å, with a dipole correction. Its k-mesh is 2×2 shifted for structures and 3×3 for energies, which are extrapolated from a Gaussian smearing of 0.2 eV. Each energy had a search for lower electronic states. rev-vdW-DF2's also tested for a magnet, and the other methods have spin only where it found one. In a bond or a structure the slab's atoms are marked (s) and the layer's (l), and z is from the slab's highest atom under the layer alone. Atoms count as bonded within 1.22 times the sum of their covalent radii plus 0.1 Å, and hollows of different stacking aren't told apart. Wavenumbers are with the slab held still, so by the reduced mass the stretch of a bond to one of its atoms is too low, by up to about half where that atom is much the lighter. The layer is held still too, so the stretch of a heavy atom's bond to one of its light atoms can be several times too low. The layer's copies are spectators, and whatever the equation names is added to them. Every structure has that same count, which stay whole on the slab but are arranged anew, and its energy is taken against the layer alone, as its own search arranged it, which needn't be the lowest way. What is added can squeeze the spectators into the rest of a small cell, which can cost more than on a wide face at this coverage. Only a metal atom that is added, bare or in a complex, may bond to spectators, and not if one of its ligands is their like. Any other bond to one counts as another species, and so as another step. Whether such a layer would form, or last at a process's temperature, isn't tested here. Each reactant and product is at its lowest found, in a cell of its own with the whole layer.", "the_layer_alone_in_rev-vdW-DF2": {"copies_by_their_bonds": {"I to 3 Mo": 3, "I to 2 Mo": 3, "I to 5 Mo": 1}}, "search": "The learned potential PET-MAD began 18 scans and 40 guesses with the bonds half made, tried tops in 64 further arrangements of the spectators, and refined the lowest. DFT tried 2 of its lowest paths, and a lower one may exist. Moves between sites, of the spectators too, are taken to be faster than the step.", "known_errors": ["Against 15 barriers of small molecules on Ru, Rh, Ir and NiAl, derived from measurements (three are those of functionals that match molecular beams, one of them RPBE), the mean absolute error was 0.41 eV (46% of the mean size) in rev-vdW-DF2, 0.50 (55%) in r²SCAN+rVV10, 0.35 (39%) in optB88-vdW and 0.16 (18%) in RPBE. On average rev-vdW-DF2 put the 7 from the gas 0.56 eV (77%) too low, the 5 splittings on the surface 0.29 eV (31%) too low and the 3 recombinations 0.28 eV (22%) too high. In rev-vdW-DF2, 29 differences between them of over 0.2 eV (0.87 on average) were 58% off, and 86% had the right sign. So rev-vdW-DF2 missed our pass mark (0.2 eV and 25%, with differences under 50% off and 85% right in sign). RPBE met it. Trends between faces are barely tested. No measured case had a halogen, a precursor or a large ligand, or was on Mo or a silicide.", "That check is of clean faces. Among spectators only two values were checked, water's binding among O on Ru and CO's barrier to burning among O on Rh (with 0.44 of a layer, against the measured 0.5), and the mean absolute error was 0.18 eV (20% of the mean size) in rev-vdW-DF2, 0.33 (37%) in r²SCAN+rVV10, 0.18 (21%) in optB88-vdW and 0.27 (30%) in RPBE. These are too few for a pass.", "A lower arrangement may exist. A fragment that is no step's reactant has seldom had such a start.", "Of 161 random states and tops on covered faces, a search twice as long from another seed found one lower by over 0.1 eV for 29 (18%), by 1.12 eV at most, and only a higher one for 25. It found one for 1 of the 2 that had none.", "In 14 random cases with no spin in the narrower cells, VASP's r²SCAN+rVV10 gave the saddles' heights over their two ends within 0.008 eV of this program's on average (1.0% of their mean size), and 0.04 eV at worst."], "outcome": "The top is a saddle that was converged on DFT's forces, with a negative curvature along its mode. DFT relaxations from its two sides gave the structures before and after it. Those could stop at 0.05 eV/Å, so either may be a shelf and no true minimum.", "top_above_the_reactants_eV": {"covered": {"rev-vdW-DF2": 0.16, "r²SCAN+rVV10": 0.18, "optB88-vdW": 0.28, "RPBE": 0.42, "range": "0.26 eV, 100% of their mean size (0.12 eV without RPBE)"}, "clean": {"rev-vdW-DF2": 0.03, "r²SCAN+rVV10": 0.03, "optB88-vdW": 0.05, "RPBE": 0.04}}, "top_above_the_free_molecule_eV": {"covered": {"rev-vdW-DF2": -2.06, "r²SCAN+rVV10": -2.27, "optB88-vdW": -1.71, "RPBE": -1.18, "range": "1.09 eV, 60% of their mean size (0.56 eV without RPBE)", "signs": "agree"}, "clean": {"rev-vdW-DF2": -2.85, "r²SCAN+rVV10": -3.09, "optB88-vdW": -2.59, "RPBE": -2.25}}, "top_above_the_products_eV": {"covered": {"rev-vdW-DF2": 0.72, "r²SCAN+rVV10": 0.81, "optB88-vdW": 0.73, "RPBE": 0.8, "range": "0.09 eV, 12% of their mean size (0.09 eV without RPBE)"}, "clean": {"rev-vdW-DF2": 0.67, "r²SCAN+rVV10": 0.77, "optB88-vdW": 0.7, "RPBE": 0.74}}, "reaction_energy_eV": {"covered": {"rev-vdW-DF2": -0.56, "r²SCAN+rVV10": -0.63, "optB88-vdW": -0.44, "RPBE": -0.39, "range": "0.24 eV, 48% of their mean size (0.19 eV without RPBE)", "signs": "agree"}, "clean": {"rev-vdW-DF2": -0.64, "r²SCAN+rVV10": -0.73, "optB88-vdW": -0.65, "RPBE": -0.7}}, "rise_of_the_top_from_the_clean_face_eV": {"rev-vdW-DF2": 0.79, "r²SCAN+rVV10": 0.82, "optB88-vdW": 0.89, "RPBE": 1.06, "range": "0.27 eV, 30% of their mean size (0.10 eV without RPBE)", "signs": "agree"}, "rates": {"about": "By transition-state theory, at kT/h over the highest in free energy of the top and the two sides, with no tunnelling, diffusion or count of equivalent paths. Where two fragments meet, a constant is per site, and is to be multiplied by both coverages. The adsorbate's atoms vibrate harmonically on a rigid slab, with imaginary modes and those under 50 cm⁻¹ raised to that, which understates the entropy of what is loosely bound. They leave out the layer's own vibrations and the entropy of its arrangements.", "°C": [200, 300, 400], "forward": {"rev-vdW-DF2_zero_point_change_to_the_top_eV": -0.06, "rev-vdW-DF2_prefactor_over_the_top_at_300_°C_per_s": "9.3e+12", "log10_rate_constant_per_s": {"rev-vdW-DF2": [11.9, 12.1, 12.3], "r²SCAN+rVV10": [11.6, 11.9, 12.1], "optB88-vdW": [10.6, 11.0, 11.4], "RPBE": [9.1, 9.9, 10.4], "range": [2.8, 2.2, 1.9], "range_without_RPBE": [1.3, 1.1, 0.9]}}, "backward": {"rev-vdW-DF2_zero_point_change_to_the_top_eV": -0.05, "rev-vdW-DF2_prefactor_over_the_top_at_300_°C_per_s": "8.1e+12", "log10_rate_constant_per_s": {"rev-vdW-DF2": [5.7, 7.0, 7.9], "r²SCAN+rVV10": [4.7, 6.1, 7.2], "optB88-vdW": [5.6, 6.9, 7.8], "RPBE": [4.8, 6.2, 7.3], "range": [1.0, 0.9, 0.7], "range_without_RPBE": [1.0, 0.9, 0.7]}}, "from_the_gas": {"about": "Of an ideal gas that is trapped at every collision, and then either leaves or takes this step, on 15 sites a nm². It assumes a free way to where the path begins, which may be a ready hole in the layer, so the real chance may be orders of magnitude lower.", "collisions_per_site_and_s_at_10_Pa": [22000.0, 20000.0, 18000.0], "log10_chance_per_collision_if_the_way_in_is_free": {"rev-vdW-DF2": [0.0, 0.0, 0.0], "r²SCAN+rVV10": [0.0, 0.0, 0.0], "optB88-vdW": [0.0, 0.0, 0.0], "RPBE": [0.0, 0.0, 0.0], "range": [0.0, 0.0, 0.0], "range_without_RPBE": [0.0, 0.0, 0.0]}}}, "in_rev-vdW-DF2": {"apart": {"BH3*": "B to 4 Mo; H to 1 Mo (×3)", "BH2*": "B to 4 Mo; H to 1 Mo (×2)", "H*": "H to 2 Mo"}, "along_the_path": {"before": {"eV_against_the_top_on_the_structures_mesh": -0.06, "parting_B1–H2_Å": 1.35, "bonded": "B to 4 Mo; H to 1 Mo (×3)"}, "top": {"eV_against_the_top_on_the_structures_mesh": 0.0, "parting_B1–H2_Å": 1.7, "bonded": "B to 4 Mo; H to 2 Mo; H to 1 Mo (×2)"}, "after": {"eV_against_the_top_on_the_structures_mesh": -0.25, "parting_B1–H2_Å": 2.85, "bonded": "B to 4 Mo; H to 3 Mo; H to 1 Mo (×2)"}}, "at_the_top": {"bonds_to_the_slab_Å": {"B1–Mo(s)": [2.3, 2.31, 2.33, 2.38], "H2–Mo(s)": [1.84, 2.05], "H3–Mo(s)": [1.94], "H4–Mo(s)": [1.98]}, "own_bonds_Å": {"B1–H3": 1.29, "B1–H4": 1.26}, "bader_charge_e": -0.91, "bader_charges_e": {"B1": 0.46, "H2": -0.34, "H3": -0.51, "H4": -0.52}, "work_function_eV": {"the_layer_alone": 4.52, "with_it": 4.44}, "wavenumbers_cm-1": "461i 288 456 481 539 679 766 947 1344 1443 1929 2057", "to_the_nearest_spectators_Å": ["H4–I(l) 2.92", "H2–I(l) 2.92", "H3–I(l) 3.15"], "structure_Å": "B1 0.00 0.00 0.23; H2 -0.88 1.44 0.02; H3 -0.48 -0.65 1.22; H4 0.87 0.67 0.85; Mo(s) -1.33 0.74 -1.61; Mo(s) 0.70 -1.16 -1.68; Mo(s) 1.61 1.21 -0.90; Mo(s) -1.30 -1.87 -0.05; Mo(s) -0.30 3.21 -0.83; I(l) 3.47 0.44 2.17; I(l) -3.24 2.45 1.40; I(l) -3.28 -1.87 1.98"}}, "doubts": ["The barrier to getting through the layer from the gas has no estimate here, and may be what limits this step."], "run_times": ["a search for a fragment's layers with the learned potential PET-MAD (78 atoms): 1,413 s on 16 vCPUs (AMD EPYC).", "anneals by molecular dynamics, and relaxations with a learned potential, and not DFT (73 atoms): 92 s on one shared H100.", "relaxations with a learned potential, and not DFT (73 atoms): 1 s on one shared H100.", "rev-vdW-DF2 relaxation of a slab in our DFT code, 5 runs (73 atoms): 91 to 233 s each on 16 vCPUs (AMD EPYC).", "rev-vdW-DF2 single point on a slab in our DFT code, with a search for lower electronic states, 3 runs (73 to 77 atoms): 36 to 531 s each on 16 vCPUs (AMD EPYC, Intel Xeon).", "a search for a fragment's poses with the learned potential PET-MAD (70 atoms): 90 s on 16 vCPUs (Intel Xeon).", "a search for a step's saddles with the learned potential PET-MAD, 2 runs (70 to 77 atoms): 574 to 661 s each on 16 vCPUs (AMD EPYC, Intel Xeon).", "a search for a fragment's poses among spectators with the learned potential PET-MAD (77 atoms): 323 s on 16 vCPUs (Intel Xeon).", "rev-vdW-DF2 search for a saddle and its ends in our DFT code, with the learned potential PET-MAD choosing the steps (77 atoms): 1,211 s on 16 vCPUs (AMD EPYC).", "r²SCAN+rVV10 single point on a slab in our DFT code, with a search for lower electronic states, 2 runs (73 to 77 atoms): 176 to 234 s each on 16 vCPUs (AMD EPYC).", "optB88-vdW single point on a slab in our DFT code, with a search for lower electronic states, 2 runs (73 to 77 atoms): 75 to 87 s each on 16 vCPUs (AMD EPYC).", "RPBE single point on a slab in our DFT code, with a search for lower electronic states, 2 runs (73 to 77 atoms): 50 to 60 s each on 16 vCPUs (AMD EPYC).", "rev-vdW-DF2 force constants of an adsorbate by finite differences in our DFT code (77 atoms): 891 s on 16 vCPUs (Intel Xeon)."]}